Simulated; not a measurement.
{"formula": "MgCu2Au2", "space_group": "C2/m", "property": "optical response and colour of a metal", "method": {"name": "r²SCAN", "program": "our DFT code", "known_error": "In our tests on 21 metals, its reflectance near 633 nm missed the measured one by 4 percentage points in the median, but by 19 to 28 in copper, TiN and AuAl₂, and in an earlier test by 38 in VN."}, "notes": ["The spectrum is that of independent particles, without local fields or spin–orbit coupling. The free electrons' damping isn't calculated, but taken as 0.1 eV. The transitions between bands are smeared by 0.1 eV, and their lifetimes, which would smooth peaks and dips, are left out.", "A reflectance is a flat surface's at normal incidence, and the colour is that of its mirror reflection in daylight. They and ε are means over polarisations. The film is free-standing and has that mean ε, and the sunlight is AM1.5G. The sphere is far smaller than the wavelength, and a value for a range is a mean over photon energy.", "r²SCAN puts the filled d bands of Cu and Au too high, so any transitions from them begin too low, in a true metal by some tenths of an eV.", "The lowest plasmon is taken as the first energy at which ε₁ rises through zero with an ε₂ under 2, or under 5 if that zero is sharp."], "structure": {"cell": {"a": 8.643, "b": 3.965, "c": 6.119, "beta": 134.12}, "sites": [["Mg", "2a", 0, 0, 0], ["Cu", "4i", 0.4042, 0, 0.5943], ["Au", "4i", 0.2092, 0, 0.7926]], "relaxed_in": "r²SCAN", "starting_structure": "a calculated one from the Alexandria database"}, "values": {"unscreened_plasma_energy_of_free_electrons_eV": 8.0, "least_unscreened_plasma_energy_over_polarisations_eV": 7.76, "polarisation_of_plasmon_and_onset": "none, as they are those of the mean ε", "lowest_plasmon_eV": null, "interband_onset_eV": null, "reflectance_percent": {"450 nm": 51, "550 nm": 66, "633 nm": 83, "650 nm": 85}, "permittivity_at_633_nm": {"ε1": -14, "ε2": 5.5}, "interband_ε2": {"0.5 eV": 44, "0.75 eV": 30, "1 eV": 28, "1.25 eV": 17, "1.5 eV": 10, "2 eV": 4.7, "3 eV": 8.2, "5 eV": 4.3}, "plasmonic_quality_−ε1/ε2_at_633_nm": 2.5, "colour_CIELAB": {"L*": 86, "a*": 7, "b*": 16, "C*": 17}, "sunlight_absorbed_by_an_opaque_piece_percent": 22, "daylight_through_a_10_nm_film_percent": 46, "width_of_hyperbolic_range_eV": 0.0, "absorption_of_a_small_sphere_in_water_um2_per_um3": {"400 to 700 nm": 27, "700 to 1350 nm": 1.8}, "mean_interband_ε2_from_800_to_2500_nm": 24}, "ground_state": {"method": "r²SCAN", "program": "our DFT code", "energy_above_hull_meV_per_atom": 59, "magnetic_order": "none"}, "repeats": [{"of": "a metal's optical spectrum", "report": ["Where the record gives no value, any figure that this repeat has for it isn't a value either.", "Optical spectrum by independent particles, in VASP with r²SCAN, on the structure that r²SCAN relaxed in our DFT code, without local fields or spin–orbit coupling. It takes from our DFT code what the highest bands add to ε₁. The free electrons' damping isn't calculated, but taken as 0.1 eV. VASP smears the transitions by 0.25 eV, against 0.1 in our DFT code, so more of the lowest ones' absorption can show at 0.5 eV.", "The free electrons' plasma energy is 8.06 eV (8.4 at 60° from c, 8.0 along b and 7.8 at 16° from a). The mean ε₁ first rises through zero at 8.24 eV, but with an ε₂ of 2.5 that is too damped to count as a plasmon. With such a loss a zero counts only if its width is under a fifth of its energy, and this one's width is more than that energy. The mean ε has no plasmon up to 21 eV.", "The transitions between bands give a mean ε₂ of 41 at 0.5 eV, 25 at 1 eV, 5.2 at 2 eV, 8.1 at 3 eV and 4.3 at 5 eV. Up to 8 eV, it has peaks of 41 at 0.5 eV and 8.4 at 2.8 eV. It is already over 1 at 0.3 eV, the lowest energy that is looked at, so no onset is given.", "At 633 nm (1.96 eV) the mean ε is −14 + 6.1i, so that −ε₁/ε₂ is 2.3, and a flat surface reflects 82%, as a mean over polarisations.", "It reflects 52% at 450 nm, 66% at 550 nm and 84% at 650 nm. In daylight that is a lightness L* of 86, with a* = 7 (red is positive and green negative) and b* = 14 (yellow is positive and blue negative), for a chroma of 15.", "An opaque piece absorbs 22% of sunlight (AM1.5G), and a free film 10 nm thick, with its ε averaged over directions, would pass 44% of daylight.", "A sphere of it in water, far smaller than the wavelength, has a cross-section for absorption, in μm² for each μm³, of 26 from 400 to 700 nm and 1.8 from 700 to 1350 nm, as means over photon energy. It has no strong, clear peak between 0.5 and 5 eV, but rises to 99 by 5 eV. The sphere's plasmon needs ε₁ near −3.5 and a small ε₂.", "From 800 to 2500 nm the transitions between bands give a mean ε₂ of 25. Within that range their ε₂ is 41 at 0.5 eV, 34 at 0.75 eV, 25 at 1 eV, 18 at 1.25 eV and 11 at 1.5 eV.", "Between 0.3 and 8 eV, ε₁ has opposite signs for two polarisations over no range that is 0.05 eV wide, so it isn't hyperbolic.", "These values are from the mean of the spectra on several k-meshes, whose plasma energies are 7.9, 8.0 and 8.3 eV."]}], "notes_on_the_results": {"notes": ["The free electrons' plasma energy is 8.00 eV (8.4 nearly perpendicular to the ab plane, 7.8 along b and 7.8 at 4° from a). The mean ε₁ first rises through zero at 8.09 eV, but with an ε₂ of 2.6 that is too damped to count as a plasmon. With such a loss a zero counts only if its width is under a fifth of its energy, and this one's width is more than that energy. The mean ε has no plasmon up to 22 eV.", "Up to 8 eV, the mean ε₂ of the transitions between bands has a local peak of 8.6 at 3.2 eV. It is already over 1 at 0.3 eV, the lowest energy that is looked at, so no onset is given.", "At 633 nm, depending on the polarisation, the reflectance runs from 82 to 85%, a contrast of 3 points.", "The absorption of a small sphere of it in water has no strong, clear peak between 0.5 and 5 eV, but rises to 97 μm² per μm³ by 5 eV. The sphere's plasmon needs ε₁ near −3.5 and a small ε₂.", "From 7.85 eV to 8 eV, the highest that is looked at, ε₁ is negative for one polarisation and positive for another. But to count as hyperbolic it has to be larger in size than ε₂ in both, and no such range is 0.05 eV wide. Within that stretch it comes nearest at 7.99 eV, where ε is −0.14 + 2.6i at 14° from c and 0.03 + 2.7i along b."]}, "run_times": {"this_property": ["Our DFT code, r²SCAN single point with independent-particle optics (5 atoms, 864 k-points, 432-point k-mesh for the optics, 69 bands, k·p interpolation between the k-points): 63 s on 4 vCPUs (AMD EPYC)."]}}